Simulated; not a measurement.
{"formula": "HfVNi2Cu2Al2", "space_group": "P-4m2", "property": "Bader charges", "method": {"name": "r²SCAN, with Bader's analysis of the density", "program": "our DFT code", "known_error": "In our tests on over 100 crystals, our DFT code's and VASP's mean charges of an element differed by 0.01 e in the median, and by about 0.3 e at most, in perchlorates, where our DFT code's match a calculation with all the electrons."}, "notes": ["Sites are numbered by element in the order of the structure's list, and are given only where an element's atoms differ by 0.05 e or more.", "A Bader charge is not an oxidation state: in a salt it's usually smaller, and in an alloy it also counts how the atoms share the space.", "Our own script averages the atoms' charges, and gives any maximum of the density on a bond between two like atoms of a non-metal or metalloid to those atoms.", "Electrons between the atoms, as in an electride, count as an atom's unless the density has a maximum there.", "The values leave out spin–orbit coupling."], "caution": "The crystal's structure or ground state is in some doubt; see the notes after the results.", "structure": {"cell": {"a": 4.195, "c": 6.009}, "sites": [["Hf", "1a", 0, 0, 0], ["V", "1c", 0.5, 0.5, 0.5], ["Ni", "2g", 0, 0.5, 0.2705], ["Cu", "2g", 0, 0.5, 0.7301], ["Al", "1b", 0.5, 0.5, 0], ["Al", "1d", 0, 0, 0.5]], "relaxed_in": "r²SCAN", "starting_structure": "a calculated one from the Open Quantum Materials Database"}, "values": {"mean_charges_e": {"Hf": 1.49, "V": 1.05, "Ni": -1.5, "Cu": -1.11, "Al": 1.35}, "charges_of_unlike_sites_e": {"Al1": 1.07, "Al2": 1.63}, "mean_basin_volumes_Å3": {"Hf": 13.1, "V": 10.3, "Ni": 17.1, "Cu": 15.7, "Al": 8.4}}, "ground_state": {"method": "r²SCAN", "program": "our DFT code", "energy_above_hull_meV_per_atom": 67, "magnetic_order": "antiferromagnetic", "kind_of_order_is_decided_in_this_method": false}, "notes_on_the_results": {"notes": ["The remaining notes are on the crystal's structure and ground state.", "The magnetic order is undecided, since the lowest states are too close to rank with confidence. Only some starts reach its moments, and DFT often gives such a metal moments that the real one lacks, so this one's may not be real."]}, "run_times": {"this_property": ["Our DFT code, r²SCAN single point with Bader charges (16 atoms, 432 k-points, spin-polarised): 2.3 min on 16 vCPUs (AMD EPYC)."]}}